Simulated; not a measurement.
{"formula": "Sn0.879Si0.121Se2", "space_group": "P-3m1", "property": "random alloy", "of": {"alloy": "Sn1-xSixSe2", "x": 0.121}, "method": {"name": "r²SCAN+rVV10 on a special quasirandom cell of 99 atoms, at 0 K and without the entropy of mixing; the gap is HSE06's without spin–orbit coupling, self-consistent on one k-point, plus what a dense mesh adds in the end members, and with degenerate band edges averaged", "program": "The DFT code, and icet 4.0 for the arrangement", "known_error": "In our tests on 150 semiconductors to which it gave 1 to 4 eV, HSE06 missed the measured gap by 0.3 eV on average, and was up to about 1 eV too narrow in ionic ones."}, "notes": ["In our tests two codes' mixing energies differed by up to 1.3 meV per atom, which here would be 0.04 eV in the interaction parameter.", "The cell holds only 4 Si atoms, so it is a rough stand-in for a random alloy, above all for the bowing.", "The distances are means over each shared site's 6 nearest atoms.", "The formation energy is relative to grey Sn, diamond Si and trigonal Se.", "Coordinates of k are in the reciprocal axes of the conventional cell."], "values": {"band_gap_eV": 1.19, "band_gap_with_spin_orbit_eV": 1.13, "gap_type": "indirect", "valence_top_at": "near k = (0.16, 0, 0.07)", "conduction_bottom_at": "near k = (0, 0.47, 0.35)", "least_direct_gap_at_the_points_calculated_eV": 2.07, "bowing_at_this_x_eV": 0.69, "bowing_with_spin_orbit_eV": 0.49, "end_members_gaps_in_this_structure_eV": {"SnSe2": 1.29, "SiSe2": 1.07}, "mixing_energy_meV_per_atom": 12.0, "interaction_parameter_eV_per_shared_site": 0.339, "formation_energy_eV_per_atom": -0.426, "density_g_per_cm3": 5.7, "volume_Å3_per_atom": 25.8, "volume_above_vegards_law_percent": 0.2, "mean_nearest_neighbour_distances_Å": {"Sn–Se": 2.71, "Si–Se": 2.51}}, "structure": {"cell": {"a": 3.786, "c": 6.237}, "sites": [[{"Sn": 0.879, "Si": 0.121}, "1a", 0, 0, 0], ["Se", "2d", "1/3", "2/3", 0.2496]], "relaxed_in": "r²SCAN+rVV10", "starting_structure": "one between the relaxed SnSe2 and SiSe2, both begun in the structure of SnSe2, which is a measured one from the Crystallography Open Database"}, "ground_state": {"method": "r²SCAN+rVV10", "program": "dft", "energy_above_hull_meV_per_atom": 25}, "notes_on_the_results": {"notes": ["The gap with spin–orbit coupling is HSE06's, less the 0.06 eV that the coupling takes from r²SCAN+rVV10's gap in this cell.", "Among measured and predicted phases the hull is of SnSe2 (P-3m1) and SiSe2 (P2_1/c), and lies 13 meV per atom below the end members in this structure, from which the mixing energy is taken.", "The structure is the supercell's average, in SnSe2's symmetry, and the atoms lie up to 0.25 Å from its sites. A learned potential took the relaxation's first steps, and DFT finished it.", "The SiSe₂ on the hull lies 15 meV per atom below a measured form, which is in space group Ibam (COD 2107125)."]}, "run_times": {"this_property": ["r²SCAN+rVV10 single point, 2 runs (3 atoms): 3 s (196 k-points) and 4 s (144 k-points, spin-polarised) on 4 vCPUs.", "r²SCAN+rVV10 relaxation, 2 runs (3 atoms): 6 s (144 k-points, 6 steps) and 9 s (576 k-points, 4 steps) on 4 vCPUs.", "r²SCAN+rVV10 single point with band energies, 3 runs (3 atoms, 320 k-points): from 4 s (bands at 36 k-points) to 5 s (bands at 62 k-points) on 4 vCPUs, summing to 14 s.", "r²SCAN+rVV10+SOC single point with band energies (3 atoms, 196 k-points, bands at 13 k-points): 6 s on 4 vCPUs (Intel Xeon 6975P-C).", "The learned potential PET-MAD, first guess at the structure, which DFT may not use (3 atoms): 12 s on 4 vCPUs (AMD EPYC).", "r²SCAN+rVV10 single point, 4 runs (3 atoms): from 6 s (196 k-points, spin-polarised) to 8 s (264 k-points) on 4 vCPUs (AMD EPYC), summing to 27 s.", "r²SCAN+rVV10 relaxation, 4 runs (3 atoms): from 8 s (196 k-points, 6 steps) to 12 s (375 k-points, 7 steps) on 4 vCPUs (AMD EPYC), summing to 36 s.", "r²SCAN+rVV10 relaxation (99 atoms, 2×2×2 k-mesh, 6 steps): 3.5 min on 16 vCPUs (AMD EPYC).", "r²SCAN+rVV10 single point with band energies, 4 runs (3 atoms): from 5 s (33 k-points, bands at 5 k-points) to 8 s (375 k-points, bands at 239 k-points) on 4 vCPUs (AMD EPYC), summing to 25 s.", "r²SCAN+rVV10 single point with band energies (99 atoms, 1 k-point, bands at 11 k-points): 2.1 min on 16 vCPUs (AMD EPYC).", "The learned potential PET-MAD, relaxations of the shaken end members, with the choice of their supercell (99 atoms): 72 s on 4 vCPUs (AMD EPYC).", "HSE06 single point with band energies, 4 runs (3 atoms, bands at 5 k-points): from 10 s (288 k-points) to 16 s (240 k-points) on 16 vCPUs (AMD EPYC), summing to 51 s.", "icet and the learned potential PET-MAD, search for a special quasirandom structure, and its relaxation to start DFT from (99 atoms): 72 s on 4 vCPUs (AMD EPYC).", "r²SCAN+rVV10+SOC single point with band energies, 2 runs (3 atoms, 33 k-points, bands at 5 k-points): 8 to 9 s each on 4 vCPUs (AMD EPYC).", "r²SCAN+rVV10+SOC single point with band energies (99 atoms, 1 k-point, bands at 2 k-points): 4.4 min on 16 vCPUs (AMD EPYC).", "HSE06 single point with unfolded bands (99 atoms, 1 k-point, bands at 5 k-points): 72 min on 32 vCPUs (AMD EPYC).", "Together these used 41 vCPU-hours.", "Of these, the runs added for a random alloy's supercell (methods run: r²SCAN+rVV10, a learned potential, HSE06, r²SCAN+rVV10+SOC) used 41 vCPU-hours.", "A calculation may also rest on runs that weren't added for it.", "Its runs, timed or not, include those on its pure end members."]}}